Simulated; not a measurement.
{"formula": "InGaAs2", "space_group": "P-4m2", "property": "point defect", "of": {"defect": "C on As's site"}, "method": {"name": "r²SCAN+rVV10 supercell at one k-point, searched from several starting structures in PBEsol, corrected for its size, and set against HSE06's band edges", "program": "VASP 6.6.1, with our DFT code for the band edges and the permittivity, and pydefect 0.10.1 for the correction", "known_error": "Twenty-four acceptors' levels were 0.26 eV from measured ones on average, and mostly too deep; formation energies were 0.5 eV off for Schottky and Frenkel pairs, nearly all in halides, and a like calculation of neutral oxygen vacancies was 0.8 eV off."}, "notes": ["Only the nearest neighbours are listed, so longer bonds may be left out."], "caution": "Some of these results are doubtful; see the notes after them.", "values": {"host_band_gap_eV": 0.7, "stable_charges": [0, -1], "transition_levels": [{"charges": "0/-1", "above_valence_band_eV": 0.02, "below_conduction_band_eV": 0.68, "kind": "shallow acceptor"}], "formation_energy_with_fermi_level_at_valence_band_top_eV": {"0": 2.48, "-1": 2.5}, "formation_energy_with_fermi_level_in_mid_gap_eV": 2.15, "growth_for_these_energies": {"favours_the_defect": "most", "chemical_potentials_from_elements_at_0_K_eV": {"C": 0.0, "As": -0.72}, "in_equilibrium_with": ["the phases into which the crystal would decompose, in its place", "elemental C", "elemental In", "solid GaAs from the Materials Project"]}}, "structure": {"cell": {"a": 4.136, "c": 5.898}, "sites": [["In", "1a", 0, 0, 0], ["Ga", "1c", 0.5, 0.5, 0.5], ["As", "2g", 0, 0.5, 0.2702]], "relaxed_in": "r²SCAN+rVV10", "starting_structure": "a calculated one from the Materials Project"}, "ground_state": {"method": "r²SCAN+rVV10", "program": "our DFT code", "energy_above_hull_meV_per_atom": 23, "magnetic_order": "none"}, "notes_on_the_results": {"notes": ["Charges from +1 to −1 were calculated, in a supercell of 48 atoms whose images lie 11.0 Å apart. There, at one mean-value k-point, away from Γ, VASP relaxed eight defect structures with PBEsol, and then, with r²SCAN+rVV10, the best at each charge that the defect held. A relaxation stops, often at its first step in the second functional, once it is predicted to gain under 4 meV more in the first or 8 meV in the second, and that gain is counted. One that runs out of steps may have up to 50 meV left. The size correction (after Kumagai and Oba) uses a static permittivity of 14.7 to 15.3 by axis. Across a direct gap of only 0.37 eV that permittivity may be too large, and so the correction too small.", "Aligned by the mean electrostatic potential, HSE06's valence-band top lies 0.15 eV below r²SCAN+rVV10's, and its conduction-band bottom 0.21 eV above r²SCAN+rVV10's, whose gap is 0.34 eV with the supercell's settings. Unless it is said below, a deep level stays put while those edges move, so its depth changes by that edge's shift.", "The level (0/−1) is shallow: no deeper state of its hole was found by a search that began in PBEsol, and a hydrogen-like model with a calculated band mass of 0.38 free-electron masses binds it by roughly 0.023 eV.", "At a charge of −1, it has 2 Ga at 2.04 Å and 2 In at 2.24 Å, where As had 2 Ga at 2.47 Å and 2 In at 2.61 Å.", "These energies put the crystal 23 meV per atom above its competing phases of other formulas, which is within the functional's error, so it is taken as level with them, which narrows the chemical potentials' range or fixes them.", "With the Fermi level at the valence-band top, the formation energy is 4.53 eV at a charge of +1. By these runs that charge is never stable, and in a larger cell the defect may not keep it.", "The remaining notes are on the crystal's structure and ground state.", "Another structure of this formula, one from Alexandria in space group I-42d, lies 15 meV per atom below the crystal.", "In r²SCAN+rVV10, a gap as narrow as this crystal's is often half the real one, or less."]}, "run_times": {"this_property": ["Our DFT code, r²SCAN single point, 2 runs (4 atoms): 5 s (96 k-points) and 10 s (392 k-points) on 4 vCPUs (AMD EPYC).", "Our DFT code, r²SCAN single point with band energies, 4 runs (4 atoms): from 6 s (216 k-points, bands at 3 k-points) to 14 s (216 k-points, bands at 138 k-points) on 4 vCPUs (AMD EPYC), summing to 34 s.", "Our DFT code, HSE06 single point with band energies (4 atoms, 245 k-points, bands at 1 k-point): 33 s on 16 vCPUs (AMD EPYC).", "Our DFT code, r²SCAN DFPT Γ-point phonons, permittivity and Born charges with their ground state (4 atoms, 392 k-points, further k-points of its own for the field's response): 38 s on 16 vCPUs (AMD EPYC).", "pydefect, finite-size charge corrections, 7 runs: 2 to 3 s each on 4 vCPUs (AMD EPYC), summing to 18 s.", "Its runs, timed or not, include those on the perfect crystal, and any on an element, but not those behind its hull of competing phases."]}}